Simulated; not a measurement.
{"formula": "BaLa2ZnS5", "space_group": "I4/mcm", "property": "pair of antisites", "of": {"defect": "Ba and La on each other's sites", "charge": 0}, "method": {"name": "r²SCAN supercell, relaxed in a fixed cell", "program": "dft", "known_error": "It wasn't checked against measurement; in our tests larger cells changed it by up to 0.52 eV, and may change it by more where the two atoms aren't neighbours or leave their sites."}, "notes": ["Two nearby atoms of unlike elements, from among Ba, La and Zn, were exchanged in a supercell of 72 atoms that repeats every 11.3 Å, and all atoms were relaxed in the fixed cell.", "Only the neutral defect was calculated, though in a crystal with a gap a charged one may cost less.", "The remaining notes are on the crystal's structure and ground state.", "The gap in r²SCAN is typically 20 to 30% too narrow, by our tests."], "structure": {"cell": {"a": 8.009, "c": 13.671}, "sites": [["Ba", "4a", 0, 0, 0.25], ["La", "8h", 0.1632, 0.6632, 0], ["Zn", "4b", 0, 0.5, 0.25], ["S", "4c", 0, 0, 0], ["S", "16l", 0.1495, 0.6495, 0.3633]], "relaxed_in": "r²SCAN", "starting_structure": "a measured one from the Crystallography Open Database"}, "values": {"energy_to_exchange_two_nearby_atoms_eV": 1.21}, "ground_state": {"method": "r²SCAN", "program": "dft", "energy_above_hull_meV_per_atom": 0, "magnetic_order": "none"}, "notes_on_the_results": {"notes": ["The cheapest pair that stays exchanged is Ba–La (4.55 Å), whose exchange takes 1.21 eV.", "The mean distance to the atoms that were nearest to each site goes from 3.42 to 3.30 Å with La on Ba's site (10 S, which end at 3.02 to 3.73 Å) and from 3.02 to 3.13 Å with Ba on La's site (8 S, which end at 2.95 to 3.24 Å). Those atoms are each site's nearest before the swap, and needn't be so afterwards. The only distance that shortens by 0.4 Å or more, to under 3.6 Å, is La–S, from 3.42 to 3.02 Å.", "The crystal's gap in r²SCAN is 1.86 eV, and the swap leaves no level deep in it, and no free electrons or holes.", "A learned potential (PET-OMat) gave DFT its first guesses, and found no other low minimum by pushing the atoms around this pair, leaving aside any in which it goes back. Also relaxed: Ba–Zn (7.92 Å) from a pushed guess, 4.77 eV higher; Ba–Zn (7.92 Å) from its first guess, 5.59 eV higher. Ba–Zn (4.00 Å) doesn't count, since on relaxing one of the two atoms goes back to its own site. Ba–Zn (7.92 Å), which is much dearer, fails a check, so its own energy is unsure. Of the 34 atoms over 5.1 Å away, it moves 1 by more than the 0.5 Å that is allowed. The largest such move is S's 0.78 Å, so the supercell may be too small for it, or the crystal unstable. A further pair was relaxed only with that potential, which puts La–Zn (3.89 Å) higher, though it can misrank them."]}, "run_times": {"this_property": ["The learned potential PET-OMat, relaxations of a supercell with an antisite pair, 2 runs (72 atoms): 62 s (1 defect position) and 70 s (3 defect positions) on 16 vCPUs (AMD EPYC).", "r²SCAN relaxation in a fixed cell, 6 runs (72 atoms, 4 k-points): from 32 s (6 steps) to 62 s (20 steps) on 16 vCPUs (AMD EPYC), summing to 4.3 min.", "r²SCAN single point, 10 runs (72 atoms): from 22 s to 42 s (both of those: 4 k-points, spin-polarised) on 16 vCPUs (AMD EPYC), summing to 5.2 min.", "r²SCAN single point, 2 runs (18 atoms): 10 s (16 k-points) and 11 s (32 k-points) on 4 vCPUs (AMD EPYC).", "Together these used 3.1 vCPU-hours.", "Its runs, timed or not, include those on the perfect crystal."]}}